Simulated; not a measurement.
{"material": "amorphous SiO₂/largely crystalline HfO₂ with an oxide layer of 50% B and 50% Ca", "family": "dipole layers between amorphous silica and largely crystalline hafnia", "design": {"dopant": "Ca", "codopant": "B", "share": 50}, "added_cations_1e14_per_cm2": {"B": 3.63, "Ca": 3.63}, "method": "Learned potentials made this structure. NEP89 quenched the two films, and PET-MAD relaxed them, and then, with every mass set to 25 u, melted the middle of the stack at 5000 K, held it at 3200 K for 4.5 ps, cooled it to 1400 K in 9 ps and then to 100 K, and relaxed it. r²SCAN at 500 eV (PAW, Γ point, dipole correction) then relaxed it for up to 12 steps, towards 0.12 eV/Å. Atoms tagged 0 stayed where the potentials put them, and those tagged 2 moved as one body. The undoped stacks' and crystalline oxides' values were calculated beforehand in the DFT code, with the same PAW files. A threshold shift is the vacuum step of a blank, which is the same stack with a layer of HfO₂, less this stack's.", "check_against_measurements": "This method missed its check: for six elements, differences between mean shifts were 0.32 V off, where 0.25 was allowed and predicting no change gives 0.44. That supports a large change's direction, and not its size. The other quantities are unchecked. No measured shift was compared for B. No measured shift was compared for Ca.", "limits": "There is no silicon channel, gate metal or fixed charge, and the layer was put at the interface by hand. The potentials have no explicit long-range electrostatics. PET-MAD's energies favour large dipoles more than r²SCAN's do, so it probably exaggerates differences between layers. The slab's free faces can set its gap. The melt's height is fixed by an assumed volume for each oxide, which the added thickness mostly repeats.", "note": "This is one small glass. Its step scatters from glass to glass by 0.6 to 1.2 V, depending on the layer, so only the mean of many is a prediction. A state's shares are as the DFT code divides it among the atoms, and another division would give other shares.", "zero_of_the_shifts": "The blank only adds HfO₂ to HfO₂, which should shift nothing, yet its vacuum step lies 0.26 ± 0.05 V from that of the stack with no layer, for an unknown cause. So the zero of these shifts is unsure by about that much, and those from the blank were mostly more negative than the measured ones.", "threshold_shift_of_all_cells_V": {"mean": -0.657, "standard_error": 0.076, "cells": 128, "mean_from_the_stack_with_no_layer": -0.392}, "r2SCAN": {"vacuum_step_hafnia_less_silica_eV": -0.406, "slab_gap_eV": 4.556, "highest_filled_state_shares": {"Si": 0.0, "O": 0.95, "Hf": 0.05, "B": 0.0, "Ca": 0.0}, "lowest_empty_state_shares": {"Si": 0.01, "O": 0.42, "Hf": 0.55, "B": 0.0, "Ca": 0.01}, "threshold_shift_V": -1.138, "largest_force_left_eV_per_angstrom": 0.09, "dopants": {"B": {"effective_coordination_number": 2.91, "oxygen_bond_angstrom": 1.375, "share_of_its_oxygens_on_Si": 0.1, "share_of_its_oxygens_on_Hf": 0.5}, "Ca": {"effective_coordination_number": 4.96, "oxygen_bond_angstrom": 2.364, "share_of_its_oxygens_on_Si": 0.12, "share_of_its_oxygens_on_Hf": 0.65}}, "Si_O_Si_bridges": 47, "oxygens_on_one_Si": 2, "O_O_bonds": 0}, "structure_from_the_learned_potentials": {"cell_angstrom": [10.5, 10.5, 29.0], "elements": "Si O Si Si Si O O O O Si O O Si O O O O O Si O O Si O O Si Si O Si O Si O O O O Si O O Si O Si O O O Si Si O Si Si Si O Si O O O Si O O O O O O O O Si O O O O O Si O O Hf O Hf O O O O O O Hf O O O Hf Hf O Hf O O Hf Hf Hf O O Hf O Hf O O Hf Hf Hf O Hf O O O Hf O O Hf Hf Hf O O O O O O Hf O O Hf O O O O O O O O O O Hf O O Hf Hf O O O O B Ca O O O Ca O B O B O Ca B O O Ca O O", "tags": "000010011100010000011100110110011101101110000110110000111001101111001000221212122212212122222111211121122122221122122121122111222221111112111111111111111111111111", "positions_angstrom": [[8.664, 9.329, 6.424], [10.185, 8.838, 6.363], [7.684, 6.596, 6.277], [7.259, 2.282, 8.703], [8.899, 8.531, 11.376], [2.057, 10.131, 6.345], [5.978, 1.662, 7.909], [2.739, 5.295, 11.194], [4.134, 7.334, 12.105], [2.798, 2.383, 9.261], [9.453, 3.037, 5.43], [3.985, 9.291, 7.82], [4.941, 5.082, 6.45], [10.232, 0.127, 9.492], [10.035, 4.465, 7.679], [1.264, 8.725, 8.408], [8.048, 9.364, 7.944], [1.68, 3.224, 8.476], [7.469, 8.053, 8.743], [3.554, 9.796, 12.794], [3.562, 7.274, 9.57], [1.995, 9.897, 12.423], [6.226, 5.941, 5.934], [8.746, 0.332, 5.813], [5.278, 4.362, 9.365], [3.91, 6.347, 10.867], [8.416, 2.32, 7.587], [9.192, 0.797, 10.548], [4.169, 3.187, 9.525], [5.539, 1.998, 6.363], [4.389, 0.881, 6.093], [1.668, 5.579, 16.166], [10.271, 8.233, 10.541], [7.839, 1.389, 9.924], [3.386, 0.126, 7.134], [2.161, 1.987, 10.686], [0.435, 4.895, 10.132], [2.026, 5.938, 6.297], [8.776, 10.146, 11.647], [4.77, 8.867, 12.118], [6.762, 3.703, 9.298], [6.88, 1.986, 5.44], [7.811, 8.13, 5.676], [4.512, 8.522, 9.121], [0.859, 4.606, 8.593], [9.992, 1.938, 11.376], [1.053, 2.106, 11.84], [1.22, 8.806, 6.787], [1.208, 5.005, 11.56], [5.21, 5.4, 10.6], [9.922, 4.499, 6.05], [8.8, 5.603, 5.655], [1.813, 5.718, 7.898], [5.887, 7.891, 8.602], [0.157, 7.448, 13.321], [1.108, 3.618, 12.418], [6.076, 8.804, 12.997], [4.932, 5.23, 8.054], [3.539, 5.602, 5.832], [1.855, 9.708, 10.811], [1.375, 0.864, 12.85], [0.9, 5.006, 5.534], [4.835, 9.337, 10.516], [0.689, 9.321, 9.766], [7.766, 8.039, 10.343], [0.633, 6.18, 12.469], [4.967, 3.49, 6.139], [1.839, 7.519, 6.044], [1.103, 8.751, 13.165], [8.409, 1.913, 6.016], [7.998, 6.759, 7.891], [3.024, 1.074, 8.378], [6.164, 5.246, 22.044], [7.275, 3.496, 21.754], [1.645, 8.754, 18.08], [9.997, 10.494, 21.556], [8.499, 6.506, 17.572], [7.606, 1.747, 23.568], [5.823, 3.563, 17.819], [4.797, 1.744, 23.52], [9.996, 3.489, 21.552], [3.499, 10.494, 23.143], [0.55, 3.554, 17.874], [2.027, 10.493, 21.751], [7.277, 10.499, 21.754], [7.183, 1.928, 17.894], [0.912, 1.744, 22.033], [0.193, 6.947, 14.884], [0.914, 8.744, 22.036], [2.355, 8.745, 23.566], [2.354, 1.746, 23.559], [8.751, 3.494, 23.141], [0.914, 5.242, 22.034], [4.499, 3.485, 19.414], [5.567, 6.428, 17.675], [4.217, 9.086, 15.659], [6.164, 8.748, 22.042], [2.093, 7.983, 15.905], [9.544, 7.017, 19.333], [3.205, 9.818, 18.524], [4.748, 10.497, 21.56], [4.669, 6.902, 19.391], [9.718, 3.486, 19.434], [8.751, 10.496, 23.143], [7.608, 5.245, 23.57], [7.142, 5.236, 18.234], [10.049, 1.745, 23.512], [4.798, 5.245, 23.519], [2.026, 6.994, 21.752], [6.161, 1.747, 22.043], [4.038, 6.797, 15.117], [4.474, 2.674, 15.208], [3.5, 6.993, 23.144], [3.497, 3.494, 23.143], [9.801, 10.45, 19.485], [9.994, 6.993, 21.552], [4.798, 8.744, 23.516], [8.695, 8.834, 19.325], [2.354, 5.244, 23.565], [9.124, 7.811, 12.828], [5.949, 1.788, 19.876], [8.754, 6.994, 23.144], [7.608, 8.75, 23.569], [3.375, 1.762, 19.474], [1.861, 1.895, 18.11], [0.61, 5.19, 19.895], [4.746, 6.994, 21.559], [10.049, 5.242, 23.509], [4.746, 3.494, 21.56], [2.026, 3.496, 21.747], [10.05, 8.739, 23.512], [7.915, 1.114, 16.354], [2.975, 7.168, 18.352], [3.415, 5.199, 19.77], [2.568, 1.135, 16.428], [1.914, 5.344, 18.365], [0.749, 8.766, 19.897], [7.276, 6.998, 21.759], [4.739, 0.09, 19.443], [4.356, 0.588, 15.915], [3.086, 3.682, 17.817], [5.556, 8.741, 19.843], [5.931, 5.238, 19.933], [0.559, 0.032, 17.906], [5.524, 2.309, 14.442], [8.094, 1.468, 14.275], [6.488, 3.15, 13.911], [8.626, 1.604, 19.3], [8.391, 3.648, 17.756], [4.464, 4.772, 16.101], [0.624, 1.806, 19.891], [1.35, 6.788, 15.687], [8.562, 5.225, 19.779], [3.498, 7.928, 15.549], [0.498, 6.991, 17.945], [9.743, 4.931, 16.204], [7.28, 4.144, 14.622], [5.46, 0.649, 17.561], [8.588, 3.799, 14.658], [6.149, 7.526, 14.843], [5.74, 0.956, 14.358], [6.676, 5.206, 15.214]]}, "structure_after_r2SCAN": {"cell_angstrom": [10.5, 10.5, 29.0], "elements": "Si O Si Si Si O O O O Si O O Si O O O O O Si O O Si O O Si Si O Si O Si O O O O Si O O Si O Si O O O Si Si O Si Si Si O Si O O O Si O O O O O O O O Si O O O O O Si O O Hf O Hf O O O O O O Hf O O O Hf Hf O Hf O O Hf Hf Hf O O Hf O Hf O O Hf Hf Hf O Hf O O O Hf O O Hf Hf Hf O O O O O O Hf O O Hf O O O O O O O O O O Hf O O Hf Hf O O O O B Ca O O O Ca O B O B O Ca B O O Ca O O", "tags": "000010011100010000011100110110011101101110000110110000111001101111001000221212122212212122222111211121122122221122122121122111222221111112111111111111111111111111", "positions_angstrom": [[8.664, 9.329, 6.424], [10.185, 8.838, 6.363], [7.684, 6.596, 6.277], [7.259, 2.282, 8.703], [8.871, 8.581, 11.335], [2.057, 10.131, 6.345], [5.978, 1.662, 7.909], [2.737, 5.375, 11.27], [4.25, 7.38, 12.089], [2.806, 2.389, 9.257], [9.453, 3.037, 5.43], [3.985, 9.291, 7.82], [4.941, 5.082, 6.45], [10.237, 0.181, 9.437], [10.035, 4.465, 7.679], [1.264, 8.725, 8.408], [8.048, 9.364, 7.944], [1.68, 3.224, 8.476], [7.469, 8.053, 8.743], [3.56, 9.838, 12.722], [3.562, 7.282, 9.583], [2.015, 9.949, 12.343], [6.226, 5.941, 5.934], [8.746, 0.332, 5.813], [5.279, 4.366, 9.366], [3.936, 6.379, 10.893], [8.416, 2.32, 7.587], [9.216, 0.836, 10.52], [4.179, 3.185, 9.507], [5.539, 1.998, 6.363], [4.389, 0.881, 6.093], [1.764, 6.032, 15.999], [10.247, 8.287, 10.496], [7.846, 1.428, 9.933], [3.386, 0.126, 7.134], [2.18, 2.034, 10.69], [0.462, 4.908, 10.135], [2.026, 5.938, 6.297], [8.774, 10.188, 11.586], [4.823, 8.934, 12.111], [6.766, 3.713, 9.275], [6.88, 1.986, 5.44], [7.811, 8.13, 5.676], [4.512, 8.522, 9.121], [0.859, 4.606, 8.593], [10.012, 1.973, 11.358], [1.073, 2.148, 11.841], [1.22, 8.806, 6.787], [1.203, 5.046, 11.58], [5.201, 5.395, 10.599], [9.922, 4.499, 6.05], [8.8, 5.603, 5.655], [1.813, 5.718, 7.898], [5.887, 7.891, 8.602], [0.114, 7.541, 13.228], [1.112, 3.653, 12.431], [6.103, 8.988, 13.021], [4.932, 5.23, 8.054], [3.539, 5.602, 5.832], [1.866, 9.788, 10.732], [1.41, 0.902, 12.828], [0.9, 5.006, 5.534], [4.861, 9.363, 10.489], [0.678, 9.367, 9.737], [7.742, 8.038, 10.334], [0.565, 6.199, 12.478], [4.967, 3.49, 6.139], [1.839, 7.519, 6.044], [1.1, 8.79, 13.006], [8.409, 1.913, 6.016], [7.998, 6.759, 7.891], [3.024, 1.074, 8.378], [5.92, 5.77, 21.748], [7.032, 4.02, 21.457], [1.44, 9.285, 17.789], [9.753, 11.017, 21.26], [8.282, 7.064, 17.223], [7.362, 2.271, 23.271], [5.601, 4.083, 17.519], [4.553, 2.267, 23.223], [9.752, 4.013, 21.255], [3.256, 11.017, 22.846], [0.355, 4.057, 17.602], [1.784, 11.016, 21.454], [7.033, 11.022, 21.458], [6.964, 2.466, 17.607], [0.668, 2.267, 21.736], [0.112, 7.238, 14.82], [0.67, 9.267, 21.739], [2.111, 9.268, 23.269], [2.111, 2.27, 23.262], [8.508, 4.017, 22.844], [0.67, 5.766, 21.738], [4.308, 3.996, 19.136], [5.387, 7.038, 17.37], [4.064, 9.628, 15.526], [5.921, 9.271, 21.746], [1.979, 8.459, 15.71], [9.344, 7.541, 18.995], [2.936, 10.393, 18.296], [4.504, 11.02, 21.263], [4.49, 7.438, 19.118], [9.505, 3.998, 19.14], [8.507, 11.019, 22.846], [7.364, 5.768, 23.273], [6.929, 5.763, 17.87], [9.805, 2.268, 23.216], [4.554, 5.768, 23.222], [1.782, 7.517, 21.455], [5.917, 2.27, 21.747], [3.97, 7.344, 14.933], [4.228, 3.21, 14.845], [3.256, 7.516, 22.847], [3.254, 4.017, 22.846], [9.576, 10.954, 19.181], [9.751, 7.516, 21.256], [4.554, 9.267, 23.219], [8.469, 9.348, 18.972], [2.111, 5.767, 23.268], [9.082, 7.865, 12.769], [5.74, 2.314, 19.58], [8.51, 7.517, 22.847], [7.364, 9.273, 23.273], [3.173, 2.279, 19.238], [1.676, 2.378, 17.859], [0.38, 5.715, 19.61], [4.503, 7.518, 21.263], [9.806, 5.765, 23.212], [4.503, 4.017, 21.264], [1.783, 4.019, 21.451], [9.806, 9.262, 23.215], [7.688, 1.68, 16.05], [2.753, 7.73, 18.204], [3.239, 5.716, 19.512], [2.414, 1.646, 16.171], [1.754, 5.851, 18.152], [0.491, 9.253, 19.58], [7.032, 7.521, 21.463], [4.52, 0.622, 19.153], [4.185, 1.129, 15.597], [2.889, 4.163, 17.591], [5.342, 9.276, 19.556], [5.738, 5.764, 19.609], [0.332, 0.545, 17.6], [5.321, 2.879, 14.127], [7.897, 2.033, 13.989], [6.312, 3.754, 13.698], [8.411, 2.108, 18.996], [8.193, 4.157, 17.467], [4.153, 5.243, 15.817], [0.404, 2.314, 19.598], [1.294, 7.221, 15.596], [8.352, 5.767, 19.423], [3.396, 8.453, 15.361], [0.32, 7.46, 17.587], [9.595, 5.368, 15.992], [7.144, 4.653, 14.472], [5.24, 1.19, 17.267], [8.452, 4.324, 14.383], [6.136, 7.94, 15.103], [5.559, 1.531, 14.0], [6.58, 5.622, 15.249]]}, "run_times": ["melt and quench of 2 cells with the learned potential PET-MAD, 64 runs (162 atoms): 2,116 to 6,489 s each on 4 vCPUs (AMD EPYC, Intel Xeon).", "r²SCAN relaxation, 128 runs (162 atoms): 113 to 1,052 s each on 16 vCPUs (AMD EPYC, Intel Xeon).", "HSE06 single point, 4 runs (162 atoms): 430 to 796 s each on 16 vCPUs (AMD EPYC, Intel Xeon)."]}